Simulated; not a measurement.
{"series": "Responses to fields and strains: HfO2 with n Se on anion sites, in a cell of 32 formula units, stress-free", "what_changes": "the number n", "about": "These values are gathered from the members' own records, and the series may have further members that aren't given here. A pair of members is compared in the methods that have both. The methods disagree on it if two put it in opposite orders, each by more than any stated margin, and it's otherwise too close to tell if one is within that margin. Signs are counted likewise. A percentage is null where the mean size is within the margin. Agreement between methods doesn't show that they're right.", "quantities": [{"quantity": "the polar phase's mean static permittivity", "methods_and_checks": ["DFT, for one domain at 0 K, from structures that the learned potential PET-MAD proposed. Each functional has its own relaxations. Against measurements, the static permittivity of stress-free cells in r²SCAN+rVV10 had errors of −31 to +145% (8 values) in HfO2 and its alloys and −11 to +27% (6 values) in ZrO2 and its alloys."], "members": [{"member": "n = 0 (Hf32O64)", "r²SCAN+rVV10": 20.9, "r²SCAN": 21.6, "PBEsol": 22.3, "LDA": 21.1, "HSE06": 20.8}, {"member": "n = 1 (Hf32O63Se)", "r²SCAN+rVV10": 21.7, "r²SCAN": 22.5, "PBEsol": 23.1, "LDA": 21.8, "HSE06": 21.7}, {"member": "n = 2 (Hf32O62Se2)", "r²SCAN+rVV10": 23.4, "r²SCAN": 24.0, "PBEsol": 24.6, "LDA": 23.6, "HSE06": 22.9}, {"member": "n = 4 (Hf32O60Se4)", "r²SCAN+rVV10": 24.4, "r²SCAN": 25.1, "PBEsol": 25.7, "HSE06": 24.0}], "agreement": {"margin": 0.2, "all methods": {"on_each_member's_sign": {"agree": 4, "disagree": 0}, "on_each_pair's_order": {"agree": 6, "disagree": 0}}, "r²SCAN against r²SCAN+rVV10": {"on_each_member's_sign": {"agree": 4, "disagree": 0}, "on_each_pair's_order": {"agree": 6, "disagree": 0}, "mean_difference": 0.7, "mean_absolute_difference_as_percent_of_the_mean_size": 3.1, "mean_absolute_difference_in_changes_between_members_as_percent_of_their_mean_size": 4.9}, "PBEsol against r²SCAN+rVV10": {"on_each_member's_sign": {"agree": 4, "disagree": 0}, "on_each_pair's_order": {"agree": 6, "disagree": 0}, "mean_difference": 1.33, "mean_absolute_difference_as_percent_of_the_mean_size": 5.9, "mean_absolute_difference_in_changes_between_members_as_percent_of_their_mean_size": 5.7}, "HSE06 against r²SCAN+rVV10": {"on_each_member's_sign": {"agree": 4, "disagree": 0}, "on_each_pair's_order": {"agree": 6, "disagree": 0}, "mean_difference": -0.25, "mean_absolute_difference_as_percent_of_the_mean_size": 1.1, "mean_absolute_difference_in_changes_between_members_as_percent_of_their_mean_size": 14.8}, "LDA against r²SCAN+rVV10": {"on_each_member's_sign": {"agree": 3, "disagree": 0}, "on_each_pair's_order": {"agree": 3, "disagree": 0}, "mean_difference": 0.167, "mean_absolute_difference_as_percent_of_the_mean_size": 0.8, "mean_absolute_difference_in_changes_between_members_as_percent_of_their_mean_size": 4.0}}}, {"quantity": "the polar phase's e33, in C/m²", "methods_and_checks": ["DFT, for one domain at 0 K, from structures that the learned potential PET-MAD proposed. Each functional has its own relaxations. Signs are for an axis along the polarisation, as counted from the fluorite structure. This quantity wasn't checked against measurements in HfO2 or ZrO2."], "members": [{"member": "n = 0 (Hf32O64)", "r²SCAN+rVV10": -1.4, "r²SCAN": -1.27, "PBEsol": -1.34, "LDA": -1.47, "HSE06": -1.3}, {"member": "n = 1 (Hf32O63Se)", "r²SCAN+rVV10": -1.45, "r²SCAN": -1.35, "PBEsol": -1.37, "LDA": -1.49, "HSE06": -1.39}, {"member": "n = 2 (Hf32O62Se2)", "r²SCAN+rVV10": -1.64, "r²SCAN": -1.42, "PBEsol": -1.49, "LDA": -1.79, "HSE06": -1.4}, {"member": "n = 4 (Hf32O60Se4)", "r²SCAN+rVV10": -1.55, "r²SCAN": -1.42, "PBEsol": -1.51, "HSE06": -1.45}], "agreement": {"margin": 0.015, "all methods": {"on_each_member's_sign": {"agree": 4, "disagree": 0}, "on_each_pair's_order": {"agree": 4, "disagree": 1, "too_close_to_tell": 1}}, "r²SCAN against r²SCAN+rVV10": {"on_each_member's_sign": {"agree": 4, "disagree": 0}, "on_each_pair's_order": {"agree": 5, "disagree": 0, "too_close_to_tell": 1}, "mean_difference": 0.145, "mean_absolute_difference_as_percent_of_the_mean_size": 9.6, "mean_absolute_difference_in_changes_between_members_as_percent_of_their_mean_size": 43.9}, "PBEsol against r²SCAN+rVV10": {"on_each_member's_sign": {"agree": 4, "disagree": 0}, "on_each_pair's_order": {"agree": 5, "disagree": 1}, "mean_difference": 0.0825, "mean_absolute_difference_as_percent_of_the_mean_size": 5.5, "mean_absolute_difference_in_changes_between_members_as_percent_of_their_mean_size": 42.7}, "HSE06 against r²SCAN+rVV10": {"on_each_member's_sign": {"agree": 4, "disagree": 0}, "on_each_pair's_order": {"agree": 4, "disagree": 1, "too_close_to_tell": 1}, "mean_difference": 0.125, "mean_absolute_difference_as_percent_of_the_mean_size": 8.3, "mean_absolute_difference_in_changes_between_members_as_percent_of_their_mean_size": 65.9}, "LDA against r²SCAN+rVV10": {"on_each_member's_sign": {"agree": 3, "disagree": 0}, "on_each_pair's_order": {"agree": 3, "disagree": 0}, "mean_difference": -0.0867, "mean_absolute_difference_as_percent_of_the_mean_size": 5.8, "mean_absolute_difference_in_changes_between_members_as_percent_of_their_mean_size": 45.8}}}, {"quantity": "the polar phase's d33 with its plane clamped, in pm/V", "methods_and_checks": ["DFT, for one domain at 0 K, from structures that the learned potential PET-MAD proposed. Each functional has its own relaxations. Signs are for an axis along the polarisation, as counted from the fluorite structure. This quantity wasn't checked against measurements in HfO2 or ZrO2."], "members": [{"member": "n = 0 (Hf32O64)", "r²SCAN+rVV10": -3.42, "r²SCAN": -3.1, "PBEsol": -3.42, "LDA": -3.64, "HSE06": -3.11}, {"member": "n = 1 (Hf32O63Se)", "r²SCAN+rVV10": -3.74, "r²SCAN": -3.48, "PBEsol": -3.7, "LDA": -3.89, "HSE06": -3.54}, {"member": "n = 2 (Hf32O62Se2)", "r²SCAN+rVV10": -4.74, "r²SCAN": -4.03, "PBEsol": -4.49, "LDA": -5.47, "HSE06": -3.87}, {"member": "n = 4 (Hf32O60Se4)", "r²SCAN+rVV10": -4.84, "r²SCAN": -4.45, "PBEsol": -4.95, "HSE06": -4.51}], "agreement": {"margin": 0.05, "all methods": {"on_each_member's_sign": {"agree": 4, "disagree": 0}, "on_each_pair's_order": {"agree": 6, "disagree": 0}}, "r²SCAN against r²SCAN+rVV10": {"on_each_member's_sign": {"agree": 4, "disagree": 0}, "on_each_pair's_order": {"agree": 6, "disagree": 0}, "mean_difference": 0.42, "mean_absolute_difference_as_percent_of_the_mean_size": 10.0, "mean_absolute_difference_in_changes_between_members_as_percent_of_their_mean_size": 27.0}, "PBEsol against r²SCAN+rVV10": {"on_each_member's_sign": {"agree": 4, "disagree": 0}, "on_each_pair's_order": {"agree": 6, "disagree": 0}, "mean_difference": 0.045, "mean_absolute_difference_as_percent_of_the_mean_size": 2.4, "mean_absolute_difference_in_changes_between_members_as_percent_of_their_mean_size": 21.3}, "HSE06 against r²SCAN+rVV10": {"on_each_member's_sign": {"agree": 4, "disagree": 0}, "on_each_pair's_order": {"agree": 6, "disagree": 0}, "mean_difference": 0.428, "mean_absolute_difference_as_percent_of_the_mean_size": 10.2, "mean_absolute_difference_in_changes_between_members_as_percent_of_their_mean_size": 38.6}, "LDA against r²SCAN+rVV10": {"on_each_member's_sign": {"agree": 3, "disagree": 0}, "on_each_pair's_order": {"agree": 3, "disagree": 0}, "mean_difference": -0.367, "mean_absolute_difference_as_percent_of_the_mean_size": 9.2, "mean_absolute_difference_in_changes_between_members_as_percent_of_their_mean_size": 43.9}}}, {"quantity": "the tetragonal phase's mean static permittivity", "methods_and_checks": ["DFT, for one domain at 0 K, from structures that the learned potential PET-MAD proposed. Each functional has its own relaxations. Against measurements, the static permittivity of stress-free cells in r²SCAN+rVV10 had errors of −31 to +145% (8 values) in HfO2 and its alloys and −11 to +27% (6 values) in ZrO2 and its alloys."], "members": [{"member": "n = 0 (Hf32O64)", "r²SCAN+rVV10": 79.6, "r²SCAN": 122.1, "PBEsol": 85.4, "LDA": 56.2, "HSE06": 81.3}, {"member": "n = 1 (Hf32O63Se)", "note": "In every method the tetragonal cell has distorted with the cell's own period, and only 22 to 47% of the Hf and Zr that could have eight bonds keep them. That can halve its permittivity. In r²SCAN+rVV10 the tetragonal cell would deform if it were wholly free, so its permittivity is only that of a held cell. The other methods weren't tested for that.", "PBEsol": 26.9, "LDA": 32.1}, {"member": "n = 2 (Hf32O62Se2)", "note": "In every method the tetragonal cell has distorted with the cell's own period, and only 9 to 44% of the Hf and Zr that could have eight bonds keep them. That can halve its permittivity.", "r²SCAN+rVV10": 33.1, "r²SCAN": 28.6, "PBEsol": 28.5, "LDA": 31.9, "HSE06": 26.2}, {"member": "n = 4 (Hf32O60Se4)", "note": "No value in r²SCAN+rVV10. It distorted past our own limits for counting it as that phase."}]}, {"quantity": "the monoclinic phase's mean static permittivity", "methods_and_checks": ["DFT, for one domain at 0 K, from structures that the learned potential PET-MAD proposed. Each functional has its own relaxations. Against measurements, the static permittivity of stress-free cells in r²SCAN+rVV10 had errors of −31 to +145% (8 values) in HfO2 and its alloys and −11 to +27% (6 values) in ZrO2 and its alloys."], "members": [{"member": "n = 0 (Hf32O64)", "r²SCAN+rVV10": 17.3, "r²SCAN": 17.6, "PBEsol": 18.2, "LDA": 17.5, "HSE06": 17.0}, {"member": "n = 1 (Hf32O63Se)", "r²SCAN+rVV10": 18.1, "r²SCAN": 18.6, "PBEsol": 19.2, "LDA": 18.3, "HSE06": 17.8}, {"member": "n = 2 (Hf32O62Se2)", "r²SCAN+rVV10": 19.0, "r²SCAN": 19.5, "PBEsol": 20.1, "LDA": 19.1, "HSE06": 18.7}, {"member": "n = 4 (Hf32O60Se4)", "r²SCAN+rVV10": 20.2, "r²SCAN": 20.7, "PBEsol": 21.3, "LDA": 20.4, "HSE06": 19.9}], "agreement": {"margin": 0.2, "all methods": {"on_each_member's_sign": {"agree": 4, "disagree": 0}, "on_each_pair's_order": {"agree": 6, "disagree": 0}}, "r²SCAN against r²SCAN+rVV10": {"on_each_member's_sign": {"agree": 4, "disagree": 0}, "on_each_pair's_order": {"agree": 6, "disagree": 0}, "mean_difference": 0.45, "mean_absolute_difference_as_percent_of_the_mean_size": 2.4, "mean_absolute_difference_in_changes_between_members_as_percent_of_their_mean_size": 6.2}, "PBEsol against r²SCAN+rVV10": {"on_each_member's_sign": {"agree": 4, "disagree": 0}, "on_each_pair's_order": {"agree": 6, "disagree": 0}, "mean_difference": 1.05, "mean_absolute_difference_as_percent_of_the_mean_size": 5.6, "mean_absolute_difference_in_changes_between_members_as_percent_of_their_mean_size": 6.3}, "LDA against r²SCAN+rVV10": {"on_each_member's_sign": {"agree": 4, "disagree": 0}, "on_each_pair's_order": {"agree": 6, "disagree": 0}, "mean_difference": 0.175, "mean_absolute_difference_as_percent_of_the_mean_size": 0.9, "mean_absolute_difference_in_changes_between_members_as_percent_of_their_mean_size": 3.1}, "HSE06 against r²SCAN+rVV10": {"on_each_member's_sign": {"agree": 4, "disagree": 0}, "on_each_pair's_order": {"agree": 6, "disagree": 0}, "mean_difference": -0.3, "mean_absolute_difference_as_percent_of_the_mean_size": 1.6, "mean_absolute_difference_in_changes_between_members_as_percent_of_their_mean_size": 0.0}}}]}